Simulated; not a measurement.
{"material": "amorphous SiO₂/largely crystalline HfO₂ with an oxide layer of 50% Sr and 50% Y", "family": "dipole layers between amorphous silica and largely crystalline hafnia", "design": {"dopant": "Sr", "codopant": "Y", "share": 50}, "added_cations_1e14_per_cm2": {"Sr": 3.63, "Y": 3.63}, "method": "Learned potentials made this structure. NEP89 quenched the two films, and PET-MAD relaxed them, and then, with every mass set to 25 u, melted the middle of the stack at 5000 K, held it at 3200 K for 4.5 ps, cooled it to 1400 K in 9 ps and then to 100 K, and relaxed it. r²SCAN at 500 eV (PAW, Γ point, dipole correction) then relaxed it for up to 12 steps, towards 0.12 eV/Å. Atoms tagged 0 stayed where the potentials put them, and those tagged 2 moved as one body. The undoped stacks' and crystalline oxides' values were calculated beforehand in the DFT code, with the same PAW files. A threshold shift is the vacuum step of a blank, which is the same stack with a layer of HfO₂, less this stack's.", "check_against_measurements": "This method missed its check: for six elements, differences between mean shifts were 0.32 V off, where 0.25 was allowed and predicting no change gives 0.44. That supports a large change's direction, and not its size. The other quantities are unchecked. Measured with Sr alone, in other stacks: the most negative of five caps of unknown dose (Kirsch et al., Applied Physics Letters, 2008), whose shifts were 0.25 to 0.6 V in size (Sivasubramani et al., VLSI Symposium 2007). Measured with Y alone, in other stacks: −0.14 V for 0.1 nm of its oxide, and −0.22 V for 0.7 nm (Zheng et al., IEEE Transactions on Electron Devices, 2022).", "limits": "There is no silicon channel, gate metal or fixed charge, and the layer was put at the interface by hand. The potentials have no explicit long-range electrostatics. PET-MAD's energies favour large dipoles more than r²SCAN's do, so it probably exaggerates differences between layers. The slab's free faces can set its gap. The melt's height is fixed by an assumed volume for each oxide, which the added thickness mostly repeats.", "note": "This is one small glass. Its step scatters from glass to glass by 0.6 to 1.2 V, depending on the layer, so only the mean of many is a prediction. A state's shares are as the DFT code divides it among the atoms, and another division would give other shares.", "zero_of_the_shifts": "The blank only adds HfO₂ to HfO₂, which should shift nothing, yet its vacuum step lies 0.26 ± 0.05 V from that of the stack with no layer, for an unknown cause. So the zero of these shifts is unsure by about that much, and those from the blank were mostly more negative than the measured ones.", "threshold_shift_of_all_cells_V": {"mean": -0.611, "standard_error": 0.078, "cells": 128, "mean_from_the_stack_with_no_layer": -0.346}, "r2SCAN": {"vacuum_step_hafnia_less_silica_eV": -1.037, "slab_gap_eV": 2.54, "highest_filled_state_shares": {"Si": 0.06, "O": 0.94, "Hf": 0.0, "Sr": 0.0, "Y": 0.0}, "lowest_empty_state_shares": {"Si": 0.0, "O": 0.41, "Hf": 0.56, "Sr": 0.01, "Y": 0.02}, "threshold_shift_V": -0.896, "largest_force_left_eV_per_angstrom": 0.432, "dopants": {"Sr": {"effective_coordination_number": 6.17, "oxygen_bond_angstrom": 2.587, "share_of_its_oxygens_on_Si": 0.38, "share_of_its_oxygens_on_Hf": 0.62}, "Y": {"effective_coordination_number": 5.09, "oxygen_bond_angstrom": 2.246, "share_of_its_oxygens_on_Si": 0.24, "share_of_its_oxygens_on_Hf": 0.81}}, "Si_O_Si_bridges": 44, "oxygens_on_one_Si": 8, "O_O_bonds": 0}, "structure_from_the_learned_potentials": {"cell_angstrom": [10.5, 10.5, 29.0], "elements": "Si O O O O Si Si O O O Si O Si O O Si Si O Si Si O O O O O O O Si O O Si O O O O O O O Si O Si Si O O Si O Si O O O O Si O O O O Si O O O Si O O Si O O Si O O Si Si Si O Hf Hf O O O O O O O O Hf O Hf O O O O O Hf O Hf O Hf O O O O O Hf Hf O O Hf Hf O O O O O Hf Hf O O O O Hf Hf O O O O Hf Hf O O O O Hf Hf O O Hf Hf O Hf Hf O O O Hf O O Sr O Y O O O O Y Y Y O O O Sr Sr O Sr", "tags": "000001011011011100101010101100101100001101100101011011011110000110100100221222121111112221212121122121112212111222111122122112111222222112212211111111111111111111", "positions_angstrom": [[2.89, 8.423, 5.744], [7.888, 6.806, 6.093], [8.286, 2.009, 7.071], [9.665, 8.575, 5.596], [4.387, 8.602, 5.169], [7.446, 2.401, 13.455], [6.776, 9.222, 8.626], [4.138, 3.189, 9.896], [1.031, 4.766, 12.897], [8.072, 8.752, 7.762], [10.407, 10.104, 12.396], [0.026, 5.685, 10.465], [1.938, 3.24, 6.811], [7.364, 10.461, 9.618], [7.529, 8.773, 14.769], [9.104, 4.997, 9.855], [1.843, 8.073, 8.286], [3.144, 2.26, 6.332], [7.879, 8.143, 13.337], [1.388, 6.0, 6.286], [6.269, 2.153, 10.467], [4.971, 0.527, 5.579], [0.138, 0.222, 13.86], [1.742, 9.541, 5.387], [8.435, 6.586, 13.536], [8.966, 5.626, 8.281], [7.825, 5.307, 10.66], [8.337, 5.048, 14.136], [0.643, 9.047, 7.744], [0.4, 2.81, 6.507], [10.481, 1.932, 10.064], [2.182, 4.626, 6.049], [3.978, 8.38, 11.665], [8.211, 3.842, 13.027], [7.006, 9.18, 5.334], [5.868, 2.868, 6.024], [1.496, 6.551, 7.818], [10.315, 5.756, 5.989], [2.385, 8.318, 11.385], [5.992, 8.327, 9.779], [8.16, 8.385, 6.168], [6.84, 0.755, 10.976], [10.167, 0.741, 11.213], [10.125, 0.452, 6.117], [8.85, 5.644, 6.657], [1.552, 2.29, 10.534], [0.329, 9.528, 6.206], [2.117, 8.332, 9.819], [4.987, 1.571, 8.083], [9.624, 3.31, 10.027], [1.798, 6.943, 11.999], [9.874, 1.693, 7.088], [1.442, 9.43, 12.139], [5.622, 10.325, 11.523], [2.157, 7.042, 5.309], [6.594, 8.069, 12.352], [5.549, 8.716, 11.299], [2.511, 4.743, 10.774], [4.102, 10.434, 15.754], [5.635, 9.435, 7.499], [4.702, 1.822, 6.49], [6.578, 3.609, 8.385], [3.113, 8.473, 7.361], [1.234, 5.469, 11.489], [8.334, 2.012, 14.76], [1.97, 3.516, 8.396], [2.542, 3.408, 9.86], [10.328, 1.296, 8.573], [8.047, 4.34, 6.193], [5.509, 2.67, 9.17], [7.188, 3.207, 6.915], [5.518, 9.542, 5.886], [3.489, 2.202, 22.003], [10.488, 0.732, 23.396], [3.626, 4.218, 19.518], [6.984, 2.202, 22.008], [5.233, 4.689, 23.773], [5.239, 7.13, 23.824], [5.158, 8.653, 20.216], [5.24, 9.939, 23.769], [5.864, 2.629, 13.584], [8.148, 0.676, 19.742], [5.473, 0.785, 19.474], [3.573, 7.425, 19.554], [3.46, 7.809, 17.618], [0.187, 4.642, 19.619], [10.485, 4.73, 21.816], [10.483, 7.453, 22.011], [10.493, 9.981, 21.812], [9.288, 1.901, 17.605], [1.741, 9.936, 23.767], [6.809, 9.646, 19.452], [3.486, 4.73, 21.818], [3.249, 0.832, 19.998], [10.486, 2.204, 22.01], [7.079, 6.238, 19.524], [1.762, 8.4, 20.139], [3.486, 7.451, 22.013], [8.734, 4.689, 23.772], [2.211, 5.847, 19.37], [6.991, 7.449, 22.005], [1.789, 9.194, 17.33], [10.354, 8.021, 19.445], [0.599, 7.552, 17.639], [1.74, 1.878, 23.82], [3.489, 0.732, 23.394], [4.814, 0.993, 17.424], [8.732, 7.134, 23.831], [7.322, 4.709, 18.332], [1.881, 8.565, 15.311], [9.186, 3.211, 20.029], [3.492, 9.976, 21.813], [6.987, 5.983, 23.4], [8.735, 3.319, 22.298], [6.802, 7.724, 18.273], [5.027, 6.01, 19.794], [4.057, 4.693, 17.654], [0.21, 4.42, 17.686], [6.985, 0.734, 23.399], [8.736, 8.569, 22.296], [3.551, 2.268, 18.601], [1.734, 4.686, 23.772], [8.74, 9.942, 23.764], [5.275, 3.384, 20.285], [5.304, 4.517, 16.125], [1.736, 8.567, 22.296], [8.513, 8.569, 20.17], [1.363, 0.933, 20.015], [3.769, 4.205, 14.927], [5.234, 1.882, 23.826], [5.235, 3.322, 22.298], [5.239, 8.567, 22.297], [1.73, 7.128, 23.826], [6.987, 9.979, 21.815], [10.482, 5.982, 23.401], [2.304, 0.046, 14.72], [1.776, 3.496, 20.224], [1.737, 3.32, 22.296], [3.483, 5.981, 23.403], [9.755, 4.864, 14.952], [8.734, 1.882, 23.825], [6.988, 4.727, 21.817], [10.003, 1.173, 19.315], [3.282, 10.173, 18.404], [6.455, 10.184, 17.436], [0.128, 2.729, 13.669], [1.355, 0.453, 16.327], [3.885, 3.22, 13.131], [10.385, 9.834, 18.385], [7.257, 4.749, 15.298], [2.512, 1.725, 13.639], [7.735, 1.222, 12.273], [6.98, 2.559, 19.297], [8.813, 3.834, 16.788], [5.606, 8.34, 16.362], [9.354, 6.213, 19.618], [5.979, 2.59, 17.099], [5.218, 6.427, 15.77], [8.932, 0.068, 16.032], [0.405, 6.997, 14.092], [9.255, 8.892, 12.601], [2.158, 5.751, 16.776]]}, "structure_after_r2SCAN": {"cell_angstrom": [10.5, 10.5, 29.0], "elements": "Si O O O O Si Si O O O Si O Si O O Si Si O Si Si O O O O O O O Si O O Si O O O O O O O Si O Si Si O O Si O Si O O O O Si O O O O Si O O O Si O O Si O O Si O O Si Si Si O Hf Hf O O O O O O O O Hf O Hf O O O O O Hf O Hf O Hf O O O O O Hf Hf O O Hf Hf O O O O O Hf Hf O O O O Hf Hf O O O O Hf Hf O O O O Hf Hf O O Hf Hf O Hf Hf O O O Hf O O Sr O Y O O O O Y Y Y O O O Sr Sr O Sr", "tags": "000001011011011100101010101100101100001101100101011011011110000110100100221222121111112221212121122121112212111222111122122112111222222112212211111111111111111111", "positions_angstrom": [[2.89, 8.423, 5.744], [7.888, 6.806, 6.093], [8.286, 2.009, 7.071], [9.665, 8.575, 5.596], [4.387, 8.602, 5.169], [7.738, 2.386, 13.295], [6.776, 9.222, 8.626], [4.098, 3.199, 9.931], [0.954, 4.724, 12.879], [8.072, 8.752, 7.762], [10.517, 10.164, 12.285], [-0.028, 5.652, 10.469], [1.938, 3.24, 6.811], [7.334, 10.484, 9.571], [7.858, 8.528, 14.524], [9.053, 4.993, 9.858], [1.843, 8.073, 8.286], [3.144, 2.26, 6.332], [8.091, 8.048, 13.015], [1.388, 6.0, 6.286], [6.15, 2.128, 10.512], [4.971, 0.527, 5.579], [0.27, 0.262, 13.736], [1.742, 9.541, 5.387], [8.648, 6.507, 13.064], [8.966, 5.626, 8.281], [7.749, 5.308, 10.597], [8.535, 5.0, 13.711], [0.643, 9.047, 7.744], [0.4, 2.81, 6.507], [10.456, 1.985, 10.049], [2.182, 4.626, 6.049], [4.003, 8.304, 11.679], [8.42, 3.749, 12.682], [7.006, 9.18, 5.334], [5.868, 2.868, 6.024], [1.496, 6.551, 7.818], [10.315, 5.756, 5.989], [2.4, 8.256, 11.378], [5.974, 8.318, 9.736], [8.16, 8.385, 6.168], [6.821, 0.725, 10.937], [10.186, 0.719, 11.088], [10.125, 0.452, 6.117], [8.85, 5.644, 6.657], [1.512, 2.376, 10.529], [0.329, 9.528, 6.206], [2.16, 8.283, 9.81], [4.987, 1.571, 8.083], [9.549, 3.319, 9.919], [1.702, 6.965, 12.02], [9.874, 1.693, 7.088], [1.596, 9.509, 12.06], [5.591, 10.306, 11.472], [2.157, 7.042, 5.309], [6.674, 8.082, 12.23], [5.544, 8.684, 11.256], [2.469, 4.842, 10.738], [4.592, 10.168, 15.049], [5.635, 9.435, 7.499], [4.702, 1.822, 6.49], [6.578, 3.609, 8.385], [3.113, 8.473, 7.361], [1.162, 5.464, 11.522], [8.635, 2.083, 14.59], [1.97, 3.516, 8.396], [2.48, 3.499, 9.874], [10.328, 1.296, 8.573], [8.047, 4.34, 6.193], [5.479, 2.694, 9.162], [7.188, 3.207, 6.915], [5.518, 9.542, 5.886], [3.707, 2.052, 21.303], [10.706, 0.582, 22.696], [3.843, 4.039, 18.758], [7.202, 2.052, 21.307], [5.451, 4.539, 23.072], [5.457, 6.98, 23.123], [5.408, 8.445, 19.543], [5.458, 9.789, 23.069], [6.153, 2.647, 13.614], [8.416, 0.498, 18.948], [5.736, 0.62, 18.843], [3.798, 7.261, 18.93], [3.698, 7.659, 17.025], [0.534, 4.551, 18.866], [10.703, 4.58, 21.116], [10.701, 7.303, 21.31], [10.711, 9.831, 21.111], [9.871, 1.808, 16.979], [1.959, 9.786, 23.067], [7.051, 9.474, 18.785], [3.704, 4.58, 21.117], [3.54, 0.749, 19.34], [10.704, 2.054, 21.309], [7.265, 6.089, 18.943], [1.953, 8.216, 19.4], [3.704, 7.301, 21.313], [8.952, 4.539, 23.071], [2.416, 5.655, 18.672], [7.209, 7.299, 21.304], [2.05, 9.173, 16.828], [10.548, 7.862, 18.69], [0.78, 7.42, 16.87], [1.958, 1.728, 23.119], [3.707, 0.582, 22.694], [5.103, 0.797, 16.768], [8.95, 6.984, 23.13], [7.498, 4.525, 17.853], [2.198, 8.492, 14.855], [9.424, 3.058, 19.345], [3.71, 9.826, 21.112], [7.205, 5.833, 22.7], [8.953, 3.169, 21.598], [7.027, 7.517, 17.623], [5.209, 5.81, 19.107], [4.281, 4.451, 16.908], [0.56, 4.225, 16.974], [7.203, 0.584, 22.698], [8.954, 8.419, 21.595], [3.794, 2.089, 17.875], [1.952, 4.536, 23.071], [8.958, 9.792, 23.063], [5.427, 3.179, 19.605], [5.452, 4.284, 15.304], [1.954, 8.417, 21.595], [8.732, 8.383, 19.484], [1.658, 0.636, 19.308], [3.811, 3.982, 14.2], [5.452, 1.732, 23.126], [5.453, 3.171, 21.598], [5.457, 8.417, 21.596], [1.948, 6.978, 23.125], [7.205, 9.829, 21.114], [10.7, 5.832, 22.701], [2.771, -0.176, 14.146], [2.004, 3.255, 19.516], [1.955, 3.17, 21.596], [3.701, 5.831, 22.703], [9.825, 4.897, 14.699], [8.952, 1.732, 23.125], [7.206, 4.577, 21.116], [10.298, 1.122, 18.756], [3.666, 9.989, 17.806], [6.714, 9.991, 16.812], [0.937, 2.705, 14.286], [2.035, 0.459, 15.801], [4.337, 2.889, 12.494], [10.628, 9.703, 17.697], [7.393, 4.777, 14.836], [2.927, 1.492, 13.079], [7.774, 1.132, 12.18], [7.186, 2.395, 18.725], [8.941, 3.716, 16.334], [5.846, 8.087, 15.745], [9.606, 6.034, 18.864], [6.271, 2.408, 16.514], [5.183, 6.224, 15.075], [9.018, -0.026, 15.681], [0.32, 7.096, 14.242], [9.395, 8.913, 12.367], [2.61, 5.768, 15.984]]}, "run_times": ["melt and quench of 2 cells with the learned potential PET-MAD, 64 runs (162 atoms): 1,998 to 7,492 s each on 4 vCPUs (AMD EPYC, Intel Xeon).", "r²SCAN relaxation, 128 runs (162 atoms): 122 to 1,138 s each on 16 vCPUs (AMD EPYC, Intel Xeon).", "HSE06 single point, 4 runs (162 atoms): 464 to 1,174 s each on 16 vCPUs (AMD EPYC, Intel Xeon)."]}